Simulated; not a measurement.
{"formula": "Cs3Ca2PuCl9", "space_group": "P-3m1", "property": "magnetic ground state among collinear orders", "method": {"name": "r²SCAN+U (U = 1 eV on Pu)", "program": "dft", "known_error": "Our tests don't give its error for the magnetic order of a compound of Np or Pu, and it can choose the wrong order, or give one to a crystal that really has none."}, "notes": ["The moments are spins alone, and a site's is that within a sphere whose radius is about 0.4 of its atom's shortest bond.", "The values with spin–orbit coupling rest on a further run, with no atom moved and the spins started along c. All the others leave it out. A small change in an actinide's spin doesn't show that the coupling matters little.", "In our tests, r²SCAN+U put plutonium's dihalides, Pu₂Cl₅ and Pu₂Br₅ 40 to 110 meV per atom below mixtures of the metal and the trihalide. That is doubtful, since a study of the phase diagram of Pu and PuCl₃ found no lower chloride (Los Alamos report LADC-5728).", "The moments on plutonium are the spins alone, without the orbital moment, which opposes the spin and is usually as large or larger. The real moments on plutonium, and their order, may be quite different, or they may vanish. With five 5f electrons plutonium's real moment is about 1 μB at most, and with six it is zero, so a larger spin here doesn't mean a larger real moment.", "With spin–orbit coupling a gap in r²SCAN+U is usually too narrow, so it needn't be nearer the real one than the gap without."], "caution": "Some of these results are doubtful; see the notes after them.", "values": {"magnetic_order": "ferromagnetic", "kind_of_order_is_decided_in_this_method": false, "net_moment_μB_per_formula_unit": 6.0, "magnetisation_T": 0.14, "site_moments_μB": {"Pu": 5.46}, "with_spin_orbit": {"sizes_of_spin_moments_μB": {"Pu": 5.29}, "net_spin_moment_μB_per_formula_unit": 5.86}, "without_it_on_the_same_k_points": {"sizes_of_spin_moments_μB": {"Pu": 5.46}, "net_spin_moment_μB_per_formula_unit": 6.0}, "list_of_orders": [{"order": "parallel spins", "energy_meV_per_magnetic_atom": 0}, {"order": "spins opposed in none of the Pu–Pu pairs at 7.77 Å and all at 9.51 Å", "energy_meV_per_magnetic_atom": 0.0}, {"order": "spins opposed in 2/3 of the Pu–Pu pairs at 7.77 Å and none at 9.51 Å", "energy_meV_per_magnetic_atom": 0.4}, {"order": "spins opposed in 2/3 of the Pu–Pu pairs at 7.77 Å and all at 9.51 Å", "energy_meV_per_magnetic_atom": 0.4}]}, "structure": {"cell": {"a": 7.769, "c": 9.509}, "sites": [["Cs", "1a", 0, 0, 0], ["Cs", "2d", "1/3", "2/3", 0.332], ["Ca", "2d", "1/3", "2/3", 0.8397], ["Pu", "1b", 0, 0, 0.5], ["Cl", "3e", 0.5, 0, 0], ["Cl", "6i", 0.1712, 0.8288, 0.6726]], "relaxed_in": "r²SCAN+U (U = 1 eV on Pu)", "starting_structure": "a calculated one from the Alexandria database"}, "ground_state": {"method": "r²SCAN+U", "program": "dft", "energy_above_hull_meV_per_atom": 4}, "notes_on_the_results": {"notes": ["By their coarse meshes of k-points, the list's energies can be several meV off.", "The lowest calculated mixture of competing phases rests on the fitted energy of Pu, with which that metal's compounds can be off by 1 eV for each of its atoms. Alloys and other metal-rich compounds of Pu are left out in r²SCAN+U, and one of them might lower the mixture.", "The magnetic order is undecided, since the lowest states are too close to rank with confidence. One of them has opposed spins and no net moment, and the values are for another. The spins lie 7.8 Å or more apart and hardly couple, so they would be paramagnetic at all but the lowest temperatures.", "This is the lowest state found from four collinear starts. The list's distances and energies, per Pu, are from rougher runs with fewer k-points, on the structure relaxed from parallel spins. With the full k-points, and relaxed only where that promised a gain, the best other state lies within 0.1 meV per Pu of it. In the rougher runs, an opposed order at +0.4 meV per Pu has a gap in r²SCAN+U that is 0.05 eV wider than parallel spins'.", "The electrons with a U may settle in several states, and this is the lowest that a search found in this cell."]}}